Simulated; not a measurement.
{"formula": "EuSnP", "space_group": "P4/nmm", "property": "plasma frequency and Fermi velocity", "method": {"name": "r²SCAN+rVV10", "program": "The DFT code and BoltzTraP2 26.3.1", "known_error": "In our tests on 28 metals, its plasma frequencies missed the measured ones by 13% in the median and were mostly too high, most of all in the magnets Fe and FeSn, at 1.7 and 2.6 times the measured."}, "notes": ["BoltzTraP2 interpolated the bands from 135 irreducible k-points. The sums over the Fermi surface are at 300 K, without spin–orbit coupling. The plasma frequency is Drude's, unscreened. All electrons are taken to have one mean free path λ, which isn't calculated. Correlations that make electrons heavier are left out.", "These are the figures of the magnetic order that is given, and can change much with that order.", "The remaining notes are on the crystal's structure and ground state.", "r²SCAN puts Eu's filled 4f levels too high, which narrows the gap of a compound of divalent Eu or closes it, and its volume can be 5% too small. It also binds trivalent Eu too weakly, by about 0.6 eV for each Eu atom beyond its usual error, in our test against measurement."], "caution": "The crystal's structure or ground state is in some doubt; see the notes after the results.", "values": {"plasma_frequency_eV": 4.04, "rms_fermi_velocity_1e5_m_per_s": 5.24, "resistivity_times_mean_free_path_1e-16_ohm_m2": 22.1, "lowest_plasma_frequency_eV": 2.29, "highest_plasma_frequency_eV": 4.67, "resistivity_times_mean_free_path_along_best_axis_1e-16_ohm_m2": 19.7, "resistivity_times_mean_free_path_along_worst_axis_1e-16_ohm_m2": 29.1, "spin_polarisation_of_current_percent": -29}, "structure": {"origin_choice": 2, "cell": {"a": 4.246, "c": 8.662}, "sites": [["Eu", "2c", 0.25, 0.25, 0.1695], ["Sn", "2c", 0.25, 0.25, 0.5481], ["P", "2c", 0.25, 0.25, 0.8352]], "relaxed_in": "r²SCAN+rVV10", "starting_structure": "a measured one from the Crystallography Open Database"}, "ground_state": {"method": "r²SCAN+rVV10", "program": "dft", "energy_above_hull_meV_per_atom": 0, "magnetic_order": "ferromagnetic"}, "notes_on_the_results": {"notes": ["The plasma frequency is 4.67 eV in the ab plane and 2.29 along c, with a root mean square of 4.04.", "The resistivity times λ is 19.7 × 10⁻¹⁶ Ω m² in the ab plane and 29.1 along c, with a harmonic mean of 22.1.", "The mean plasma frequency is 2.41 eV for the majority spin and 3.24 eV for the minority spin, which add in squares. In these sums the two spins have 0.51 and 0.09 states per eV and atom, with root-mean-square velocities of 3.38 and 11.0 × 10⁵ m/s. With one relaxation time, the current's spin polarisation is 29%, in favour of the minority spin.", "The remaining notes are on the crystal's structure and ground state.", "Spin–orbit coupling takes the ground state's density of states at the Fermi level from 0.58 to 0.77 per eV per atom. So large a change may come from a sharp peak, and is then unreliable.", "r²SCAN+rVV10 can choose the wrong magnetic order in a metal."]}, "run_times": {"this_property": ["r²SCAN+rVV10 single point with band energies, 3 runs (6 atoms, 512 k-points, spin-polarised): from 13 s (bands at 60 k-points) to 24 s (bands at 320 k-points) on 16 vCPUs (AMD EPYC), summing to 51 s.", "BoltzTraP2, band interpolation and Boltzmann transport, 2 runs (6 atoms, 18 bands): 34 s (135 irreducible k-points) and 36 s (60 irreducible k-points) on 4 vCPUs (Intel Xeon).", "Together these used 18 vCPU-minutes."]}}